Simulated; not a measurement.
{"formula": "La2Rh4As3P", "space_group": "P-4m2", "property": "electric field gradients and quadrupole couplings", "method": {"name": "r²SCAN", "program": "dft", "known_error": "In our tests on 74 crystals, none a known magnet or with a U, 83 quadrupole couplings lay typically 10% from the measured ones, but small ones can be far off, and in four salts with nearly degenerate d orbitals Fe's Mössbauer splittings were mostly 1.6 to 3 times too large."}, "notes": ["The gradients are for atoms at rest. Vzz is the tensor's principal value of largest size. A coupling is the size of eQVzz/h, for the isotope's tabulated quadrupole moment Q (Stone, IAEA, INDC(NDS)-0833, 2021). A site's number counts its element's sites in the structure's order.", "The gradients are those of the magnetic state, whose order, uneven filling of the orbitals or slight distortion can give a site a gradient or an asymmetry that the structure's symmetry forbids. Where it makes a site's atoms differ, the largest is given. An NQR line leaves out the hyperfine field of that order, which would split it."], "caution": "Some of these results are doubtful; see the notes after them.", "values": {"sites": {"La": {"Vzz_1e21_V_per_m2": -2.19, "asymmetry": 0.02, "isotope": "139La", "quadrupole_coupling_size_MHz": 10.9, "highest_NQR_line_MHz": 2.34}, "Rh1": {"Vzz_1e21_V_per_m2": -4.24, "asymmetry": 0.0}, "Rh2": {"Vzz_1e21_V_per_m2": -4.37, "asymmetry": 0.0}, "Rh3": {"Vzz_1e21_V_per_m2": -2.96, "asymmetry": 0.18}, "As1": {"Vzz_1e21_V_per_m2": -8.73, "asymmetry": 0.0, "Vzz_axis": "along c", "isotope": "75As", "quadrupole_coupling_size_MHz": 65.6, "highest_NQR_line_MHz": 32.8}, "As2": {"Vzz_1e21_V_per_m2": -0.48, "asymmetry": 0.42, "Vzz_axis": "along c (towards a neighbouring Rh)", "isotope": "75As", "quadrupole_coupling_size_MHz": 3.63, "highest_NQR_line_MHz": 1.87}, "P": {"Vzz_1e21_V_per_m2": -3.38, "asymmetry": 0.0}}}, "structure": {"cell": {"a": 4.318, "c": 9.783}, "sites": [["La", "2g", 0, 0.5, 0.2594], ["Rh", "1a", 0, 0, 0], ["Rh", "1b", 0.5, 0.5, 0], ["Rh", "2g", 0, 0.5, 0.6074], ["As", "1c", 0.5, 0.5, 0.5], ["As", "2g", 0, 0.5, 0.8634], ["P", "1d", 0, 0, 0.5]], "relaxed_in": "r²SCAN", "starting_structure": "a calculated one from the Alexandria database"}, "ground_state": {"method": "r²SCAN", "program": "dft", "energy_above_hull_meV_per_atom": 43, "magnetic_order": "antiferromagnetic", "kind_of_order_is_decided_in_this_method": false}, "notes_on_the_results": {"notes": ["At As2, a coarser mesh of k-points changes the gradient by 7%.", "By Löwdin's projections, As1's p orbital along the axis of Vzz holds 1.27 electrons, and the two across it 1.11 each on average; As2's p orbital along the axis of Vzz holds 1.19 electrons, and the two across it 1.20 each on average. These counts move charge from anions to cations, so they compare only between sites with like neighbours, and to about 0.03 electron. In our tests an imbalance of under 0.2 electron followed the gradient poorly.", "At La, Rh1, Rh2, Rh3 and P, a coarser mesh of k-points may change the gradient by up to a quarter, or by 0.04 × 10²¹ V/m² where it is small.", "The remaining notes are on the crystal's structure and ground state.", "The magnetic order is undecided, since the lowest states are too close to rank with confidence. DFT often gives a metal weak moments that the real one lacks, so this one's may not be real."]}, "run_times": {"this_property": ["r²SCAN single point with electric field gradients, 2 runs (20 atoms, spin-polarised): 98 s (256 k-points) and 2.5 min (512 k-points) on 16 vCPUs (AMD EPYC).", "r²SCAN single point (20 atoms, 256 k-points, spin-polarised): 1.8 min on 16 vCPUs (AMD EPYC).", "Together these used 95 vCPU-minutes."]}}